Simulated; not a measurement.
{"formula": "K2Mn(SO4)2·2H2O", "space_group": "P-1", "property": "the band gap as a Kohn–Sham gap plus an explicit derivative discontinuity", "method": {"name": "the GLLB-SC potential, starting from the crystal as relaxed in r²SCAN+U (U = 1.7 eV on Mn)", "program": "GPAW 26.7.0", "run_in": "GLLB-SC", "in_general": "Kuisma and colleagues' potential (2010) models exact exchange, and jumps when an electron is added. It runs self-consistently on the ground state's structure, in any antiferromagnetic order, without spin–orbit coupling. Against measured gaps (Tran and Blaha's list, 2017), at measured cells, ours err by 0.35 eV without bias for 29 common s–p semiconductors. They average 0.8 eV too high for 19 wide-gap insulators, and 0.9 too low for four copper(I) compounds. GPAW gives the levels and the discontinuity, and our own scripts find the band edges. Any check in JDFTx uses pseudopotentials from an atomic solver of our own, since it can't read GPAW's files.", "caveats": ["GLLB-SC is erratic for antiferromagnets. In our tests Fe₂O₃'s gap lay 2.8 eV over the measured one, and those of MnO, Cr₂O₃, CoO and NiO 0.3 to 1.3 under."]}, "notes": ["GLLB-SC is erratic for antiferromagnets. In our tests Fe₂O₃'s gap lay 2.8 eV over the measured one, and those of MnO, Cr₂O₃, CoO and NiO 0.3 to 1.3 under. Where a second program found a gap too, that differed from GPAW's by up to 0.9 eV."], "structure": {"cell": {"a": 6.543, "b": 7.312, "c": 10.693, "alpha": 72.76, "beta": 74.07, "gamma": 69.93}, "sites": [["K", "2i", 0.2102, 0.249, 0.0994], ["K", "2i", 0.2635, 0.733, 0.43], ["Mn", "2i", 0.2465, 0.0321, 0.7496], ["H", "2i", 0.1616, 0.4315, 0.7173], ["H", "2i", 0.2638, 0.6563, 0.8612], ["H", "2i", 0.3694, 0.6769, 0.7082], ["H", "2i", 0.3659, 0.3355, 0.7923], ["S", "2i", 0.2559, 0.7748, 0.075], ["S", "2i", 0.2679, 0.2274, 0.4138], ["O", "2i", 0.0746, 0.3693, 0.36], ["O", "2i", 0.1113, 0.8752, 0.1846], ["O", "2i", 0.142, 0.6585, 0.0417], ["O", "2i", 0.1903, 0.1068, 0.5468], ["O", "2i", 0.235, 0.7271, 0.7721], ["O", "2i", 0.2931, 0.3187, 0.729], ["O", "2i", 0.3087, 0.9327, 0.9558], ["O", "2i", 0.3929, 0.087, 0.323], ["O", "2i", 0.4165, 0.3324, 0.4255], ["O", "2i", 0.4646, 0.6446, 0.1184]], "relaxed_in": "r²SCAN+U (U = 1.7 eV on Mn)", "starting_structure": "a measured one from the Crystallography Open Database"}, "values": {"band_gap_in_GLLB-SC_in_eV": 8.02, "excess_of_the_least_direct_gap_over_the_band_gap_in_GLLB-SC_in_eV": 0.17}, "notes_on_the_results": {"notes": ["Band gap in GLLB-SC, by GPAW, on the structure and in the magnetic order that r²SCAN+U gave: 8.02 eV, indirect, from the zone-boundary point k = (0.5, 0.5, 0) to Γ. The least direct gap is 8.18 eV, at Γ. Here k is in the reciprocal axes of the conventional cell.", "The Kohn–Sham levels lie 5.92 eV apart, and the derivative discontinuity raises the empty ones by 2.10 eV.", "Band gap in r²SCAN+U itself, by our DFT code in the ground state: 4.80 eV, indirect, from the zone-boundary point k = (0.5, 0.5, 0) to Γ.", "Moments within atomic spheres in GLLB-SC: Mn 4.69 μB (r²SCAN+U has 4.29)."]}, "run_times": {"this_calculation": ["GPAW, GLLB-SC ground state and band-edge search (38 atoms, 24 k-points, spin-polarised): 81 min on 16 vCPUs (AMD EPYC)."]}}